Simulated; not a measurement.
{"formula": "Sr2LaY", "space_group": "P4mm", "property": "plasma frequency and Fermi velocity", "method": {"name": "r²SCAN", "program": "The DFT code and BoltzTraP2 26.3.1", "known_error": "In our tests on 28 metals, its plasma frequencies missed the measured ones by 13% in the median and were mostly too high, most of all in the magnets Fe and FeSn, at 1.7 and 2.6 times the measured."}, "notes": ["BoltzTraP2 interpolated the bands from 300 irreducible k-points. The sums over the Fermi surface are at 300 K, without spin–orbit coupling. The plasma frequency is Drude's, unscreened. All electrons are taken to have one mean free path λ, which isn't calculated. Correlations that make electrons heavier are left out.", "These are the figures of the magnetic order that is given, and can change much with that order.", "The remaining notes are on the crystal's structure and ground state.", "r²SCAN can give a metal moments that are too large, or that the real one lacks, and can choose the wrong order."], "structure": {"cell": {"a": 3.916, "c": 11.718}, "sites": [["Sr", "1a", 0, 0, 0], ["Sr", "1b", 0.5, 0.5, 0.2942], ["La", "1a", 0, 0, 0.5511], ["Y", "1b", 0.5, 0.5, 0.7512]], "relaxed_in": "r²SCAN", "starting_structure": "a calculated one from the Alexandria database"}, "values": {"plasma_frequency_eV": 1.6, "rms_fermi_velocity_1e5_m_per_s": 2.48, "resistivity_times_mean_free_path_1e-16_ohm_m2": 51.2, "lowest_plasma_frequency_eV": 0.7, "highest_plasma_frequency_eV": 1.89, "resistivity_times_mean_free_path_along_best_axis_1e-16_ohm_m2": 37.1, "resistivity_times_mean_free_path_along_worst_axis_1e-16_ohm_m2": 215, "spin_polarisation_of_current_percent": -14}, "ground_state": {"method": "r²SCAN", "program": "dft", "energy_above_hull_meV_per_atom": 99, "magnetic_order": "ferromagnetic"}, "notes_on_the_results": {"notes": ["The plasma frequency is 1.89 eV in the ab plane and 0.70 along c, with a root mean square of 1.60.", "The resistivity times λ is 37.1 × 10⁻¹⁶ Ω m² in the ab plane and 215 along c, with a harmonic mean of 51.2.", "The mean plasma frequency is 1.05 eV for the majority spin and 1.21 eV for the minority spin, which add in squares. In these sums the two spins have 0.21 and 0.51 states per eV and atom, with root-mean-square velocities of 3.01 and 2.22 × 10⁵ m/s. With one relaxation time, the current's spin polarisation is 14%, in favour of the minority spin."]}, "run_times": {"this_property": ["r²SCAN single point with band energies, 5 runs (4 atoms, 1,152 k-points, spin-polarised): from 26 s (bands at 56 k-points) to 84 s (bands at 320 k-points) on 16 vCPUs, summing to 3.5 min.", "BoltzTraP2, band interpolation and Boltzmann transport, 3 runs (4 atoms, 11 bands): from 3 s (56 irreducible k-points) to 4 s (300 irreducible k-points) on 4 vCPUs (Intel Xeon), summing to 10 s.", "Together these used 57 vCPU-minutes."]}}